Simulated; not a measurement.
{"formula": "Sr2IrPdN", "space_group": "P4/mmm", "property": "plasma frequency and Fermi velocity", "method": {"name": "r²SCAN", "program": "The DFT code and BoltzTraP2 26.3.1", "known_error": "In our tests on 28 metals, its plasma frequencies missed the measured ones by 13% in the median and were mostly too high, most of all in the magnets Fe and FeSn, at 1.7 and 2.6 times the measured."}, "notes": ["BoltzTraP2 interpolated the bands from 184 irreducible k-points. The sums over the Fermi surface are at 300 K, without spin–orbit coupling. The plasma frequency is Drude's, unscreened. All electrons are taken to have one mean free path λ, which isn't calculated. Correlations that make electrons heavier are left out."], "caution": "Some of these results are doubtful; see the notes after them.", "structure": {"cell": {"a": 5.401, "c": 3.729}, "sites": [["Sr", "2e", 0, 0.5, 0.5], ["Ir", "1a", 0, 0, 0], ["Pd", "1c", 0.5, 0.5, 0], ["N", "1b", 0, 0, 0.5]], "relaxed_in": "r²SCAN", "starting_structure": "a calculated one from the Alexandria database"}, "values": {"plasma_frequency_eV": 4.33, "rms_fermi_velocity_1e5_m_per_s": 7.19, "resistivity_times_mean_free_path_1e-16_ohm_m2": 20.2, "lowest_plasma_frequency_eV": 1.42, "highest_plasma_frequency_eV": 7.22, "resistivity_times_mean_free_path_along_best_axis_1e-16_ohm_m2": 7.59, "resistivity_times_mean_free_path_along_worst_axis_1e-16_ohm_m2": 117}, "ground_state": {"method": "r²SCAN", "program": "dft", "energy_above_hull_meV_per_atom": 30, "magnetic_order": "none"}, "notes_on_the_results": {"notes": ["The plasma frequency is 1.42 eV in the ab plane and 7.22 along c, with a root mean square of 4.33. On their own k-mesh, these sums have 0.30 states per eV and atom at the Fermi level.", "The resistivity times λ is 117 × 10⁻¹⁶ Ω m² in the ab plane and 7.59 along c, with a harmonic mean of 20.2.", "Its free electrons move almost only along one direction. Such a metal often opens a gap by a Peierls distortion, which needs a larger cell or less symmetry than the relaxation allows."]}, "run_times": {"this_property": ["r²SCAN single point with band energies, 3 runs (5 atoms, 400 k-points): from 13 s (bands at 184 k-points) to 17 s (bands at 320 k-points) on 4 vCPUs (AMD EPYC), summing to 44 s.", "BoltzTraP2, band interpolation and Boltzmann transport, 2 runs (5 atoms, 5 bands): 7 s (80 irreducible k-points) and 8 s (184 irreducible k-points) on 4 vCPUs (AMD EPYC).", "Together these used 3.9 vCPU-minutes."]}}